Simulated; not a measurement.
{"formula": "Rb2MgPa2Te6", "space_group": "C2/m", "property": "effective masses", "method": {"name": "r²SCAN+rVV10 without spin–orbit coupling or phonons, as the bare bands' conductivity masses, averaged over each edge's carriers at 300 K", "program": "The DFT code and BoltzTraP2 26.3.1"}, "notes": ["A carrier's mass is the harmonic mean over directions.", "The distance to the next band is the least at one k-point, among the states within 0.1 eV of the edge.", "The moments are held in their order, which a real crystal may have lost at 300 K. Another order, even of nearly the same energy, can halve or double a heavy mass.", "Values are capped at 50 mₑ. A heavier mass is only rough, and the interpolation's noise can make it far too light.", "In reality an actinide's 5f bands are much changed by spin–orbit coupling and by correlation, which are left out, so the figures for any edge that is made of them are only a rough guide.", "Coordinates of k are in the reciprocal axes of the conventional cell.", "The remaining notes are on the crystal's structure and ground state.", "Few compounds of Pa have been made, so a missing competing phase is likelier than usual.", "A partly filled 5f shell has several states in r²SCAN, and a calculation can end in one that is up to 0.1 eV per atom above the lowest, with another gap and another ranking of the magnetic orders.", "With moments on an open 5f shell, the gap in r²SCAN+rVV10 was typically one to two thirds of HSE06's in our tests, both without spin–orbit coupling, which may narrow them.", "With spin–orbit coupling a gap in r²SCAN+rVV10 is usually too narrow, so it needn't be nearer the real one than the gap without.", "r²SCAN+rVV10 can choose the wrong magnetic order, or give one to a crystal that really has none."], "caution": "Some of these results are doubtful; see the notes after them.", "structure": {"cell": {"a": 7.663, "b": 13.233, "c": 8.99, "beta": 106.71}, "sites": [["Rb", "4g", 0, 0.1681, 0], ["Mg", "2c", 0, 0, 0.5], ["Pa", "4h", 0, 0.3327, 0.5], ["Te", "4i", 0.2625, 0, 0.301], ["Te", "8j", 0.2326, 0.1627, 0.6999]], "relaxed_in": "r²SCAN+rVV10", "starting_structure": "a calculated one from the Alexandria database"}, "values": {"electron_mass_mₑ": 4.1, "electron_masses_by_direction_mₑ": {"along b": 2.9, "along a": 2.9, "normal to the ab plane": 33}, "electron_density_of_states_mass_mₑ": 5.5, "effective_density_of_conduction_states_at_300_K_per_cm3": 3.2e+20, "conduction_bottom_at": "near k = (0.33, 1, −0.37)", "distance_to_the_next_conduction_band_of_its_spin_eV": 0.02, "hole_mass_mₑ": "over 50", "hole_masses_by_direction_mₑ": {"along b": "over 50", "at 7° from a": "over 50", "at 7° from the normal to the ab plane": "over 50"}, "hole_density_of_states_mass_mₑ": 28, "effective_density_of_valence_states_at_300_K_per_cm3": 3.8e+21, "valence_top_at": "Γ", "distance_to_the_next_valence_band_of_its_spin_eV": 1.08}, "ground_state": {"method": "r²SCAN+rVV10", "program": "dft", "energy_above_hull_meV_per_atom": 30, "magnetic_order": "antiferromagnetic"}, "notes_on_the_results": {"notes": ["Those differ slightly, which adds to the error of any difference between the runs, and can by itself fail a check.", "Holes, whose edge lies at Γ: 640 mₑ along b, 800 at 7° from a and 1800 at 7° from the normal to the ab plane, with a harmonic mean of 890. Their density-of-states mass, with all bands and valleys, is 28.4 mₑ. At the edge's own wavevector, the next band of its spin lies 1.08 eV lower. Among the states within 0.1 eV of the edge, that vertical distance is no smaller.", "The gap of these bands, 0.81 eV, is well under HSE06's, 2.21, so their edges may be other states than the real ones, or have other shapes.", "The remaining notes are on the crystal's structure and ground state.", "The ground state's moments on protactinium are the spins alone, without the orbital moments that spin–orbit coupling brings. The real moments on protactinium, and their order, may be quite different, or they may vanish."], "on_the_method": {"known_error": "We have no test on magnets or on bands as narrow as its electrons' and holes', whose masses depend strongly on the functional, and whose real carriers often hop as small polarons."}}, "run_times": {"this_property": ["r²SCAN+rVV10 single point with band energies, 4 runs (11 atoms, 100 k-points, spin-polarised): from 67 s (bands at 71 k-points) to 2.5 min (bands at 320 k-points) on 16 vCPUs (Intel Xeon), summing to 6.9 min.", "BoltzTraP2, band interpolation and Boltzmann transport (11 atoms, 10 bands, 340 irreducible k-points): 4 s on 4 vCPUs (AMD EPYC).", "r²SCAN+rVV10 single point with band energies (11 atoms, 100 k-points, bands at 320 k-points, spin-polarised): 2.8 min on 16 vCPUs (AMD EPYC).", "Together these used 2.6 vCPU-hours."]}}